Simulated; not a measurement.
{"formula": "Rb5Hg3F12", "space_group": "P-62m", "property": "orbital make-up of the electronic states", "method": {"name": "r²SCAN, with Löwdin's projections of the states", "program": "our DFT code", "known_error": "In our tests on 61 crystals, our DFT code and VASP agreed within 0.05 eV on a centre and 1 point on a share nine times in ten, but another choice of orbitals often changes a share by 10 to 60% of itself, and typically moves a centre by 0.1 eV, or by 0.3 for an early metal's d and 0.7 for a metal's p."}, "notes": ["Our DFT code projects the states on free atoms' orbitals, made orthogonal by Löwdin's method, and our own script averages over energy, so counts and shares are approximate.", "A shell's centre is the mean energy of the middle 80% of its filled states, over all its element's atoms, and its marks are the means around their 10% and 90% points. Its count includes its share of the bonds, so a formally empty shell has one too.", "What a shell has below the lowest energy that is counted, as in the 2s bands of N, O and F, is left out, so its count can be short.", "Energies are from the Fermi level, and states are counted down to −12 eV, or −17 for Rb 4p and Hg 5d. A shell may have gaps between its marks, so its centre is a mean and needn't be a level. Weight in a distant band can pull a mark far out, and the centre too.", "Densities of states are of both spins, and are converged to about 5%, except beside narrow peaks and in dips. Those at the Fermi level are averaged over about 0.1 eV, so beside a steep edge they take in its tail.", "The empty d shell of Rb isn't projected on, though those of Ca, Sr and Ba are. So the other atoms' figures take in part of that weight, and can read up to about a fifth higher than they would beside one of those three.", "The rest of the states lies in shells that aren't named, such as most elements' outer s, or in no orbital, as between the atoms. Most metals' empty p shells aren't projected on, so their neighbours' counts and shares take in part of that weight.", "These states are calculated without spin–orbit coupling, which would split Hg 5d and Rb 4p.", "The remaining notes are on the crystal's structure and ground state.", "Without a U, r²SCAN can turn an insulating oxide or halide with moments into a metal.", "r²SCAN can give a metal moments that are too large, or that the real one lacks, and can choose the wrong order."], "caution": "The crystal's structure or ground state is in some doubt; see the notes after the results.", "structure": {"cell": {"a": 10.978, "c": 3.767}, "sites": [["Rb", "2c", "1/3", "2/3", 0], ["Rb", "3f", 0.2785, 0, 0], ["Hg", "3g", 0.6574, 0, 0.5], ["F", "3f", 0.5287, 0, 0], ["F", "3f", 0.788, 0, 0], ["F", "6k", 0.2188, 0.4431, 0.5]], "relaxed_in": "r²SCAN", "starting_structure": "a calculated one from the Alexandria database"}, "values": {"filled_shells": {"Rb 4p": {"electrons_per_atom": 6.0, "centre_eV": -8.05, "lower_mark_eV": -8.3, "upper_mark_eV": -7.7}, "Hg 5d": {"electrons_per_atom": 9.8, "centre_eV": -4.37, "lower_mark_eV": -5.4, "upper_mark_eV": -1.2}, "F 2p": {"electrons_per_atom": 5.7, "centre_eV": -2.21, "lower_mark_eV": -4.4, "upper_mark_eV": -1.0}}, "states_at_the_fermi_level_per_eV_per_atom": 0.39, "mean_states_per_eV_per_atom_in_ranges_from_the_fermi_level": {"−1.5 to 0 eV": 0.44, "−0.3 to 0 eV": 0.47, "0 to 0.3 eV": 0.16, "0 to 1.5 eV": 0.033}, "shares_at_the_fermi_level_percent": {"F 2p": 66, "Hg 5d": 32, "the rest": 2}, "states_at_the_fermi_level_per_eV_per_atom_of_its_element": {"Hg 5d": 0.84, "F 2p": 0.43}}, "ground_state": {"method": "r²SCAN", "program": "our DFT code", "energy_above_hull_meV_per_atom": 3, "magnetic_order": "ferromagnetic", "kind_of_order_is_decided_in_this_method": false}, "notes_on_the_results": {"notes": ["Within 1.5 eV of the Fermi level the density of states, per eV and atom and averaged over about 0.1 eV, is highest (1.72) at the lower end of that range. Within 1.5 eV of the Fermi level it is lowest (0.000) at the upper end of that range.", "The remaining notes are on the crystal's structure and ground state.", "The magnetic order is undecided, since a rougher run with opposed spins, which are slight within the atomic spheres, ended near or below parallel spins and wasn't followed up."]}, "run_times": {"this_property": ["Our DFT code, r²SCAN single point with density of states (20 atoms, 160 k-points, 833-point k-mesh for the density of states, spin-polarised): 1.8 min on 16 vCPUs (AMD EPYC)."]}}